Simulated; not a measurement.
{"formula": "Fr4NpO5", "space_group": "I4", "property": "electric field gradients and quadrupole couplings", "method": {"name": "r²SCAN+U (U = 1 eV on Np)", "program": "dft", "known_error": "In our tests on 74 crystals, none a known magnet or with a U, 83 quadrupole couplings lay typically 10% from the measured ones, but small ones can be far off, and in four salts with nearly degenerate d orbitals Fe's Mössbauer splittings were mostly 1.6 to 3 times too large."}, "notes": ["The gradients are for atoms at rest. Vzz is the tensor's principal value of largest size. A coupling is the size of eQVzz/h, for the isotope's tabulated quadrupole moment Q (Stone, IAEA, INDC(NDS)-0833, 2021). A site's number counts its element's sites in the structure's order.", "Spin–orbit coupling is left out, which can move the gradients at and beside Np. In our tests it moved some heavy elements' by next to nothing, and Bi's in Bi₂Se₃ by over half.", "We haven't compared a gradient at Fr with measurement, so the known error doesn't cover it.", "The gradients are those of the magnetic state, whose order, uneven filling of the orbitals or slight distortion can give a site a gradient or an asymmetry that the structure's symmetry forbids. Where it makes a site's atoms differ, the largest is given. An NQR line leaves out the hyperfine field of that order, which would split it.", "The remaining notes are on the crystal's structure and ground state.", "Nearly all the compounds of Fr from which the hull is built are copies of like elements' compounds, so a missing competing phase is likelier than usual.", "The ground state's moments on neptunium are the spins alone, without the orbital moments that spin–orbit coupling brings. The real moments on neptunium, and their order, may be quite different, or they may vanish.", "With spin–orbit coupling a gap in r²SCAN+U is usually too narrow, so it needn't be nearer the real one than the gap without.", "r²SCAN+U can choose the wrong magnetic order, or give one to a crystal that really has none."], "caution": "Some of these results are doubtful; see the notes after them.", "structure": {"cell": {"a": 9.281, "c": 5.976}, "sites": [["Fr", "8c", 0.0991, 0.2987, 0], ["Np", "2a", 0, 0, 0.4764], ["O", "2a", 0, 0, 0.1273], ["O", "8c", 0.0731, 0.2024, 0.4964]], "relaxed_in": "r²SCAN+U (U = 1 eV on Np)", "starting_structure": "a guess, made by putting other elements into another crystal's structure, with its cell estimated from like compounds, by learned potentials and a fit to DFT's volumes"}, "values": {"sites": {"Fr": {"Vzz_1e21_V_per_m2": 27.5, "asymmetry": 0.95}, "Np": {"Vzz_1e21_V_per_m2": null}, "O1": {"Vzz_1e21_V_per_m2": 1.75, "asymmetry": 0.0, "Vzz_axis": "along c (towards a neighbouring Np)", "isotope": "17O", "quadrupole_coupling_size_MHz": 1.08, "highest_NQR_line_MHz": 0.325}, "O2": {"Vzz_1e21_V_per_m2": -3.48, "asymmetry": 0.91, "Vzz_axis": "at right angles to c", "isotope": "17O", "quadrupole_coupling_size_MHz": 2.15, "highest_NQR_line_MHz": 0.578}}}, "ground_state": {"method": "r²SCAN+U", "program": "dft", "energy_above_hull_meV_per_atom": 0, "magnetic_order": "ferromagnetic", "kind_of_order_is_decided_in_this_method": false}, "notes_on_the_results": {"notes": ["In 10²¹ V/m², Vzz comes out as +82.7 (asymmetry 0.00) at Np. That isn't given as a value, since the f shell may be partly filled, and this calculation can't be relied on for which of its orbitals are filled.", "By Löwdin's projections, O1's p orbital along the axis of Vzz holds 1.63 electrons, and the two across it 1.71 each on average; O2's p orbital along the axis of Vzz holds 1.71 electrons, and the two across it 1.61 each on average. These counts move charge from anions to cations, so they compare only between sites with like neighbours, and to about 0.03 electron. In our tests an imbalance of under 0.2 electron followed the gradient poorly.", "Where the asymmetry is near 1, Vzz's sign and axis say little.", "The remaining notes are on the crystal's structure and ground state.", "The magnetic order is undecided, since the lowest states are too close to rank with confidence.", "The gap depends on the order: in r²SCAN+U and on the same k-points, another state, with opposed spins and no net moment, has a gap that is 0.14 eV wider.", "The electrons with a U may settle in several states, and this is the lowest that a search found in this cell."]}, "run_times": {"this_property": ["r²SCAN+U single point with electric field gradients (10 atoms, 192 k-points, spin-polarised): 2.0 min on 4 vCPUs (Intel Xeon).", "r²SCAN+U single point (10 atoms, 192 k-points, spin-polarised): 3.4 min on 4 vCPUs (Intel Xeon).", "Together these used 22 vCPU-minutes."]}}